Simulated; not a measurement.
{"formula": "CeRu4Sb12", "space_group": "Im-3", "property": "the elastic constants, and the bulk, shear and Young's moduli, in a hybrid", "method": {"name": "small strains in a hybrid, starting from the crystal as relaxed in B3LYP", "program": "dft", "run_in": "B3LYP", "as_run": ["There are no elastic constants in B3LYP. It has moments and next to no gap there, and r²SCAN doesn't end in one state on the two k-meshes, so it can't correct for the coarse one."], "in_general": "The crystal is strained slightly along each independent direction, in the hybrid that relaxed it and its own magnetic order. Each cell's atoms are relaxed on a coarse k-mesh, and r²SCAN's change of stress on a fine one corrects for that, except in a magnetic or correlated insulator, or where a strain nearly closes r²SCAN's gap. The moduli are Hill's means at 0 K. The DFT code relaxes the crystal and each strained cell's atoms, and gives the stresses. Our own scripts combine them and fit the constants."}, "structure": {"cell": {"a": 9.443}, "sites": [["Ce", "2a", 0, 0, 0], ["Ru", "8c", 0.25, 0.25, 0.25], ["Sb", "24g", 0, 0.1572, 0.3408]], "relaxed_in": "B3LYP", "starting_structure": "a calculated one from the Materials Project"}, "values": {"bulk_modulus_in_GPa": null, "shear_modulus_in_GPa": null, "Young's_modulus_in_GPa": null}, "notes_on_the_results": {"notes": ["There are no elastic constants in B3LYP. It has moments and next to no gap there, and r²SCAN doesn't end in one state on the two k-meshes, so it can't correct for the coarse one."]}}